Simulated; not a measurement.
{"formula": "CsRbTl2Cl4", "space_group": "P2/m", "property": "band gap", "method": {"name": "HSE06, without phonons or spin–orbit coupling, but for the values that name the coupling", "program": "dft", "known_error": "In our tests on ten halides of Tl or Pb, HSE06 without spin–orbit coupling missed the measured gap by 0.3 eV on average, either way."}, "notes": ["The change that spin–orbit coupling makes to the gap is from HSE06 made self-consistent with it.", "In our tests on five halides of Tl or Pb, HSE06's gap with the coupling was 0.4 to 1.0 eV narrower than the measured one.", "Coordinates of k are in the reciprocal axes of the conventional cell."], "values": {"band_gap_eV": 4.26, "gap_type": "indirect", "valence_top_at": "zone-boundary point k = (0, 0.5, 0.5)", "conduction_bottom_at": "zone-boundary point k = (0.5, 0, 0)", "least_direct_gap_eV": 4.38, "least_direct_gap_at": "zone-boundary point k = (0.5, 0, 0)", "band_gap_with_spin_orbit_eV": 4.07, "least_direct_gap_with_spin_orbit_eV": 4.2}, "structure": {"cell": {"a": 7.98, "b": 4.64, "c": 8.059, "beta": 109.58}, "sites": [["Cs", "1a", 0, 0, 0], ["Rb", "1f", 0, 0.5, 0.5], ["Tl", "1e", 0.5, 0.5, 0], ["Tl", "1g", 0.5, 0, 0.5], ["Cl", "2m", 0.2604, 0, 0.7464], ["Cl", "2n", 0.2664, 0.5, 0.2627]], "relaxed_in": "r²SCAN+rVV10", "starting_structure": "a calculated one from the Alexandria database"}, "ground_state": {"method": "r²SCAN+rVV10", "program": "dft", "energy_above_hull_meV_per_atom": 40, "band_gap_eV": 3.63, "band_gap_with_spin_orbit_eV": 3.44, "magnetic_order": "none"}, "run_times": {"this_property": ["HSE06 single point with band energies, 2 runs (8 atoms): 8 s (16 k-points, bands at 2 k-points) and 8 s (18 k-points, bands at 1 k-point) on 16 vCPUs.", "HSE06+SOC single point with band energies (8 atoms, 18 k-points, bands at 1 k-point): 41 s on 16 vCPUs (Intel Xeon).", "Together these used 15 vCPU-minutes."]}}